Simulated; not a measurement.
{"formula": "Bi3Se4", "space_group": "R-3m", "property": "surface energy and work function", "of": {"face": "(0 0 0 1)", "termination": "Se, with Bi at 1.38 Å beneath it as cut"}, "method": {"name": "r²SCAN+rVV10 on a slab", "program": "dft", "known_error": "In our r²SCAN tests, work functions were 0.2 eV too low on average and up to 0.7 (37 faces of 16 crystals), and five elements' mean surface energies within 21% of measurement; compounds' are untested."}, "notes": ["The surface stress is rough: in our test on one face of a metal, it went from 0.8 to 1.9 N/m with the mesh and the thickness.", "Layers, chains or molecules can stay where the learned potential left them, with forces under the limit, so the outer atoms' moves are unsure.", "The cut breaks no bond between nearest neighbours.", "The slab is bare and stoichiometric. A learned potential (PET-OMat) chose its cut and starting positions, from which r²SCAN+rVV10 relaxed it. A reconstruction may have been missed, and no other thickness was tried.", "The values leave out spin–orbit coupling."], "structure": {"cell": {"a": 4.324, "c": 37.704}, "sites": [["Bi", "3a", 0, 0, 0], ["Bi", "6c", 0, 0, 0.4281], ["Se", "6c", 0, 0, 0.1313], ["Se", "6c", 0, 0, 0.2905]], "relaxed_in": "r²SCAN+rVV10", "starting_structure": "a calculated one from the Materials Project", "slab": {"atoms": 7, "thickness_A": 12.6, "surface_cell": {"a": 4.32, "b": 4.32, "gamma": 120.0}}}, "values": {"surface_energy_J_per_m2": 0.15, "cleavage_energy_meV_per_A2": 19.1, "work_function_eV": 4.68, "tensile_surface_stress_averaged_over_directions_N_per_m": 0.3, "outer_atoms_move_out_from_slab_middle_A": {"Se": 0.01}}, "ground_state": {"method": "r²SCAN+rVV10", "program": "dft", "energy_above_hull_meV_per_atom": 76, "magnetic_order": "none"}, "run_times": {"this_property": ["The learned potential PET-OMat, first guess at the structure, which DFT may not use (7 atoms): 9 s on 4 vCPUs (AMD EPYC).", "The learned potential PET-OMat, screening and relaxations of candidate slabs (at most 112 atoms, 15 faces): 3.5 min on 16 vCPUs (AMD EPYC).", "r²SCAN+rVV10 relaxation in a fixed cell (7 atoms, 81 k-points, cell with vacuum, 3 steps): 19 s on 16 vCPUs (AMD EPYC).", "r²SCAN+rVV10 single point (7 atoms, 169 k-points, cell with vacuum): 10 s on 4 vCPUs (AMD EPYC).", "r²SCAN+rVV10 single point (7 atoms, 1,014 k-points): 26 s on 16 vCPUs (AMD EPYC).", "Together these used 70 vCPU-minutes."]}}